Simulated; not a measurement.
{"formula": "Tl2BaTe2", "space_group": "R-3m", "property": "spin–orbit splittings at the band edges", "method": {"name": "r²SCAN with spin–orbit coupling", "program": "dft", "known_error": "In our tests on 11 semiconductors with no atom heavier than tellurium, r²SCAN's split-off energies were typically 5% under the measured ones (in Carrier and Wei, arXiv:cond-mat/0403409), while its gaps are usually too narrow, and its spin splittings have had only one test against measurement (Sakano et al., arXiv:1205.3005)."}, "notes": ["The bands, and so the gap, were made self-consistent with spin–orbit coupling, with no atom moved.", "The crystal has an inversion, which with time reversal keeps every level twofold, so no band's spins are split.", "The ground state's gap with the coupling is from another run, whose band edges were sought in another way.", "The remaining notes are on the crystal's structure and ground state.", "The gap in r²SCAN+rVV10 is typically 20 to 30% too narrow, by our tests.", "With spin–orbit coupling a gap in r²SCAN+rVV10 is usually too narrow, so it needn't be nearer the real one than the gap without."], "caution": "Some of these results are doubtful; see the notes after them.", "structure": {"cell": {"a": 4.854, "c": 28.055}, "sites": [["Tl", "6c", 0, 0, 0.2012], ["Ba", "3a", 0, 0, 0], ["Te", "6c", 0, 0, 0.4066]], "relaxed_in": "r²SCAN+rVV10", "starting_structure": "a calculated one from the Alexandria database"}, "values": {"r²SCAN_gap_without_the_coupling_eV": 1.6, "r²SCAN_gap_with_the_coupling_eV": 1.37, "valence_top_at": "Γ", "conduction_bottom_at": "Γ", "valence_spin_splitting_meV": 0, "valence_spin_splitting_coefficient_α_eV_Å": 0, "conduction_spin_splitting_meV": 0, "conduction_spin_splitting_coefficient_α_eV_Å": 0}, "ground_state": {"method": "r²SCAN+rVV10", "program": "dft", "energy_above_hull_meV_per_atom": 19, "magnetic_order": "none"}, "notes_on_the_results": {"notes": ["Without the coupling, the valence edge at Γ has three levels within 982 meV. With it, the second pair of levels there lies 815 meV lower than the first, and the third 1.40 eV lower. The closest fit to one threefold level has a split-off energy of 730 meV. That doesn't count as a value, since levels so far apart may be unrelated, and fit by chance.", "Without the coupling, the conduction edge isn't a threefold level that lies clear of the other bands, so it gets no split-off energy."]}, "run_times": {"this_property": ["r²SCAN single point, 2 runs (5 atoms): 4 s (242 k-points) and 6 s (50 k-points) on 4 vCPUs (Intel Xeon).", "r²SCAN single point with band energies, 2 runs (5 atoms, 50 k-points): 4 s (bands at 33 k-points) and 8 s (bands at 57 k-points) on 4 vCPUs (Intel Xeon).", "r²SCAN+SOC single point with band energies (5 atoms, 50 k-points, with a search for the band edges over many further k-points): 11 s on 16 vCPUs (Intel Xeon).", "Together these used 4.4 vCPU-minutes."]}}